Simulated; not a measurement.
{"what": "Decomposition of Al(MeCp)(CH3)2 in the gas", "formula": "AlC8H13", "abbreviations": {"MeCp": "methylcyclopentadienyl, C6H7"}, "about": "The first step by which one uncharged molecule falls into two, in the gas, which competes with atomic layer deposition. Routes of several steps, chains of radicals, reactions between molecules and those on surfaces weren't searched, and any of them can be far faster. The molecule is a precursor, a co-reactant or a possible by-product of a cycle that deposits a conductor, and may never have been made. Formulas show which atoms are joined, and no multiple bonds.", "method": {"program": "Our DFT code, in Gaussian basis sets, with all electrons and scalar relativity (X2C), but for the values that are marked as in plane waves.", "search": "The learned potential OrbMol-v2 searched each species' shapes, conformers and spins. It also ranked the breaking of every bond outside a ring, and the usual eliminations, in which an atom or group moves through a ring of up to six to another that then leaves. It sought the saddles of up to six with low products. DFT followed the loss of each ligand from a metal, and what the potential found likeliest of the rest. Retro-ene steps, those that break two bonds of a ring, and most within one alkyl group weren't searched.", "structures": "The lowest few forms of each low spin, and the saddles, were relaxed in PBE0-D3(BJ), which also gave the harmonic vibrations. That used x2c-TZVPPall on C and H, and the energies' basis on other atoms.", "energies": "Single points on those structures, each with a search for lower electronic states, in x2c-TZVPPall (quadruple zeta from K on) with added diffuse functions, and with no counterpoise correction. Open shells are unrestricted, and so is a singlet where that lowers it. Each species has the spin that is lowest in ωB97M-V, which is the main method, and a saddle has the molecule's. ωB97M(2) is a double hybrid, which can fail badly for a partly filled d shell.", "CCSD(T)": "On restricted Hartree–Fock orbitals, in x2c-TZVPPall, plus MP2's change on going to x2c-QZVPPall with added diffuse functions. Hf to Hg instead have cc-pwCVTZ-PP and cc-pwCVQZ-PP, with core potentials. The valence is correlated, with any shells just under it. It isn't extrapolated to a complete basis.", "ωB97M-V in PySCF": "A repeat in a second code, PySCF, on the same structures, in def2-TZVPPD, which has core potentials beyond Kr and otherwise no relativity.", "plane_waves": "Four functionals that are used on metals' surfaces are shown for comparison, and enter no rate. They are PAW single points on the same structures and spins, with 10 Å or more between periodic images, and cutoffs centred on 510 or 570 eV. RPBE has no dispersion, and optB88-vdW is close kin to rev-vdW-DF2, so their agreement shows little.", "thermal_terms": "An ideal gas of rigid rotors with unscaled harmonic vibrations, in one conformer. The entropy of modes under about 100 cm⁻¹ is damped by Grimme's formula. All the methods share these terms, and the spin–orbit shift.", "charges_and_bond_orders": "Intrinsic charges come from our DFT code's own form of intrinsic atomic orbitals, and bond orders are Wiberg–Mayer indices in similar orbitals.", "rates": "A channel with a saddle has transition-state theory's rate, with no tunnelling. One without is a rough ceiling, as no path was calculated: the equilibrium constant, times the rate at which its products would rejoin at every collision of hard spheres 5 Å across. That ceiling and kT/h cap every channel. A barrier to rejoining, a change of spin or the need to line up can make the real rate lower by powers of ten. Each is then slowed to 100 Pa of N2 by Lindemann and Hinshelwood's formula, with strong collisions and harmonic states. They're forward rates alone, and an error of 10 kJ/mol changes one 8-fold at 300 °C. The shared entropies' error can be tenfold too, and isn't in the spread."}, "check_against_measurements": "A check on 9 measured activation energies (of β-hydride elimination from alkyls of B, Al and Ga, and of the decay of SiH4, Si2H6 and GeH4) missed its marks, as only 5 gave a saddle in PBE0. With ωB97M-V added for such saddles, 9 of the same cases give one, and ωB97M-V is off by a mean of 10 kJ/mol (6.3%), and most on Si2H6, whose saddle lies under its products. Its changes between like molecules are 83% off, and too few are clear for a verdict. On 36 measured main-group bond enthalpies (nearly all to H, halogens or alkyls, and none of them to Ga or In), ωB97M-V is off by a mean of 10 kJ/mol (3.1%), and passes the marks that were set beforehand. Against 5 measured rates of silanes' and aluminium alkyls' eliminations at high pressure, the rates were off by a mean factor of 18.1 in ωB97M-V, 19.8 in PBE0-D3(BJ) and 86.0 in r²SCAN-D4. As free-energy barriers, in ωB97M-V, 8 differences between them of over 0.2 eV (0.68 on average) were 29% off, and 100% had the right sign. So ωB97M-V missed our pass mark (tenfold, with differences under 50% off and 85% right in sign). No transition metal's rate was checked, nor the slowing at low pressure.", "searched": {"starts_of_the_molecule": 28, "channels_ranked_by_the_learned_potential": 21, "saddles_sought": 6, "saddles_that_it_found": 5}, "channels": [{"reaction": "Al(MeCp)(CH3)2 → AlH(CH3)2 + cyclo[C(CH2)CHCHCHCH]", "how": "H moves from C to Al, in a form in which a ligand has partly or wholly let go of the metal", "products_less_the_molecule": {"enthalpy_at_298_K_kJ_per_mol": {"ωB97M-V": 200.7, "PBE0-D3(BJ)": 208.9, "r²SCAN-D4": 200.8, "ωB97M(2)": 194.4, "CCSD(T)": 182.8, "ωB97M-V in PySCF": 201.5}, "agreement": "They agree on its sign, and span 26 kJ/mol, or 13% of ωB97M-V's.", "the_same_in_plane_waves": {"rev-vdW-DF2": 176.3, "r²SCAN+rVV10": 204.3, "optB88-vdW": 169.6, "RPBE": 140.8}, "PBE0-D3(BJ)_entropy_at_298_K_and_1_bar_J_per_mol_K": 168}, "saddle": {"notes": "It's the lowest of 16 tries with the learned potential, refined in PBE0-D3(BJ). Only the potential's own saddle, which lies close by, was followed downhill to both sides. At the saddle these bonds of the molecule are already open: Al–C (3.62 Å), Al–C (3.80 Å), Al–C (3.15 Å). So it may join an isomer of the molecule to a complex of the products. The opening's own barrier wasn't calculated, which makes the rate a ceiling for this route, and another molecule's saddle may be of another kind. In ωB97M-V's enthalpy it lies below the separate products.", "over_the_molecule": {"enthalpy_at_298_K_kJ_per_mol": {"ωB97M-V": 190.9, "PBE0-D3(BJ)": 181.0, "r²SCAN-D4": 167.1, "ωB97M(2)": 188.4, "CCSD(T)": 180.3, "ωB97M-V in PySCF": 191.2}, "agreement": "They agree on its sign, and span 24 kJ/mol, or 13% of ωB97M-V's.", "the_same_in_plane_waves": {"rev-vdW-DF2": 151.5, "r²SCAN+rVV10": 168.5, "optB88-vdW": 145.4, "RPBE": 153.5}, "PBE0-D3(BJ)_entropy_at_298_K_and_1_bar_J_per_mol_K": -14}, "in_PBE0-D3(BJ)": {"imaginary_wavenumber_cm⁻¹": 423, "breaking": [{"bond": "C–H", "length_Å": 1.902, "PBE0_order": 0.19}, {"bond": "Al–C", "length_Å": 2.348, "PBE0_order": 0.2}], "forming": [{"bond": "Al–H", "length_Å": 1.655, "PBE0_order": 0.59}], "atoms_Å": "Al 0.000 0.000 0.000; C -1.363 1.009 0.981; H -0.885 1.658 1.723; H -2.059 0.364 1.524; H -1.949 1.647 0.316; C 1.219 0.729 -1.338; H 0.663 1.003 -2.238; H 2.004 0.030 -1.631; H 1.699 1.631 -0.948; C -0.490 -2.318 -0.005; H 0.354 -2.994 0.017; H 0.667 -1.165 0.968; H -1.140 -2.337 0.860; C -0.924 -1.791 -1.205; C -2.150 -1.034 -1.447; H -2.890 -0.794 -0.699; C -2.197 -0.756 -2.776; H -2.991 -0.225 -3.283; C -1.025 -1.308 -3.420; H -0.809 -1.237 -4.476; C -0.254 -1.919 -2.487; H 0.693 -2.415 -2.637"}}, "ceiling_on_the_forward_rate_at_300_°C": {"log10_per_s_in_100_Pa_of_N2": {"ωB97M-V": -4.8, "PBE0-D3(BJ)": -3.9, "r²SCAN-D4": -2.6, "ωB97M(2)": -4.6, "CCSD(T)": -3.9}, "in_ωB97M-V": {"at_high_pressure": {"log10_per_s": -4.8, "Arrhenius_energy_kJ_per_mol": 199, "log10_of_the_prefactor_per_s": 13.4}, "log10_of_the_share_of_10_Pa_of_this_reactant_that_this_step_alone_would_split_at_equilibrium": -2.7}}}, {"reaction": "Al(MeCp)(CH3)2 → Al(CH3)2 + MeCp", "how": "a ligand leaves the metal", "products_less_the_molecule": {"enthalpy_at_298_K_kJ_per_mol": {"ωB97M-V": 339.0, "PBE0-D3(BJ)": 317.1, "r²SCAN-D4": 308.3, "ωB97M(2)": 335.4, "CCSD(T)": 327.9, "ωB97M-V in PySCF": 339.1}, "agreement": "They agree on its sign, and span 31 kJ/mol, or 9% of ωB97M-V's.", "the_same_in_plane_waves": {"rev-vdW-DF2": 301.4, "r²SCAN+rVV10": 311.0, "optB88-vdW": 297.6, "RPBE": 257.3}, "PBE0-D3(BJ)_entropy_at_298_K_and_1_bar_J_per_mol_K": 189}, "ceiling_on_the_forward_rate_at_300_°C": {"log10_per_s_in_100_Pa_of_N2": {"ωB97M-V": -11.1, "PBE0-D3(BJ)": -9.1, "r²SCAN-D4": -8.3, "ωB97M(2)": -10.8, "CCSD(T)": -10.1}, "in_ωB97M-V": {"at_high_pressure": {"log10_per_s": -11.1, "Arrhenius_energy_kJ_per_mol": 338, "log10_of_the_prefactor_per_s": 19.8}, "log10_of_the_share_of_10_Pa_of_this_reactant_that_this_step_alone_would_split_at_equilibrium": -8.4}}}, {"reaction": "Al(MeCp)(CH3)2 → Al(MeCp)(CH3) + CH3", "how": "a ligand leaves the metal", "products_less_the_molecule": {"enthalpy_at_298_K_kJ_per_mol": {"ωB97M-V": 334.1, "PBE0-D3(BJ)": 310.2, "r²SCAN-D4": 296.9, "ωB97M(2)": 328.8, "CCSD(T)": 321.4, "ωB97M-V in PySCF": 334.1}, "agreement": "They agree on its sign, and span 37 kJ/mol, or 11% of ωB97M-V's.", "the_same_in_plane_waves": {"rev-vdW-DF2": 304.7, "r²SCAN+rVV10": 297.1, "optB88-vdW": 303.7, "RPBE": 273.6}, "PBE0-D3(BJ)_entropy_at_298_K_and_1_bar_J_per_mol_K": 166}, "ceiling_on_the_forward_rate_at_300_°C": {"log10_per_s_in_100_Pa_of_N2": {"ωB97M-V": -11.7, "PBE0-D3(BJ)": -9.5, "r²SCAN-D4": -8.3, "ωB97M(2)": -11.2, "CCSD(T)": -10.5}, "in_ωB97M-V": {"at_high_pressure": {"log10_per_s": -11.7, "Arrhenius_energy_kJ_per_mol": 333, "log10_of_the_prefactor_per_s": 18.6}, "log10_of_the_share_of_10_Pa_of_this_reactant_that_this_step_alone_would_split_at_equilibrium": -8.8}}}, {"reaction": "Al(MeCp)(CH3)2 → Al(MeCp) + C2H6", "how": "an elimination", "products_less_the_molecule": {"enthalpy_at_298_K_kJ_per_mol": {"ωB97M-V": 51.2, "PBE0-D3(BJ)": 53.3, "r²SCAN-D4": 69.6, "ωB97M(2)": 43.8, "CCSD(T)": 48.8, "ωB97M-V in PySCF": 51.5}, "agreement": "They agree on its sign, and span 26 kJ/mol, or 50% of ωB97M-V's.", "the_same_in_plane_waves": {"rev-vdW-DF2": 39.5, "r²SCAN+rVV10": 69.5, "optB88-vdW": 44.6, "RPBE": 20.3}, "PBE0-D3(BJ)_entropy_at_298_K_and_1_bar_J_per_mol_K": 122}, "saddle": "In 48 tries the learned potential found no saddle that joins these, which doesn't show that there is none. It has no rate."}], "these_channels_together": {"conditions": "10 Pa of the vapour in 100 Pa of N2. In ωB97M-V at 300 °C the fastest is Al(MeCp)(CH3)2 → AlH(CH3)2 + cyclo[C(CH2)CHCHCHCH], which has only a ceiling. It's for single molecules, with no oligomer counted.", "fastest_of_them_at_300_°C": "the same in every method", "log10_of_the_ceiling_on_the_forward_rate_per_s": {"100 °C": {"ωB97M-V": -14.5, "PBE0-D3(BJ)": -13.1, "r²SCAN-D4": -11.1, "ωB97M(2)": -14.1, "CCSD(T)": -13.0}, "200 °C": {"ωB97M-V": -8.6, "PBE0-D3(BJ)": -7.5, "r²SCAN-D4": -6.0, "ωB97M(2)": -8.4, "CCSD(T)": -7.5}, "300 °C": {"ωB97M-V": -4.8, "PBE0-D3(BJ)": -3.9, "r²SCAN-D4": -2.6, "ωB97M(2)": -4.6, "CCSD(T)": -3.9}, "400 °C": {"ωB97M-V": -2.1, "PBE0-D3(BJ)": -1.3, "r²SCAN-D4": -0.3, "ωB97M(2)": -1.9, "CCSD(T)": -1.3}}, "spread_across_methods_in_powers_of_ten": {"100 °C": 3.3, "200 °C": 2.6, "300 °C": 2.2, "400 °C": 1.9}, "°C_at_which_the_ceiling_on_the_forward_rate_reaches_0.01_per_s": {"ωB97M-V": 405, "PBE0-D3(BJ)": 370, "r²SCAN-D4": 325, "ωB97M(2)": 395, "CCSD(T)": 370}, "°C_at_which_Al(MeCp)(CH3)2 → AlH(CH3)2 + cyclo[C(CH2)CHCHCHCH]_alone_would_split_1%_of_10_Pa_of_its_reactant_at_equilibrium": {"ωB97M-V": 345, "PBE0-D3(BJ)": 370, "r²SCAN-D4": 345, "ωB97M(2)": 325, "CCSD(T)": 290}}, "species": [{"species": "Al(MeCp)(CH3)2", "spin_in_ωB97M-V": "singlet", "in_PBE0-D3(BJ)": {"ligands": [{"ligand": "CH3", "count": 2, "distances_Å": {"Al–C": [1.975]}, "summed_bond_order": 0.79, "intrinsic_charge_e": -0.4}, {"ligand": "MeCp", "count": 1, "distances_Å": {"Al–C": [2.258, 2.262, 2.272, 2.344, 2.346]}, "summed_bond_order": 1.02, "intrinsic_charge_e": -0.36}], "centre's_charge_e": {"intrinsic": 1.16, "Bader": 2.33}, "dipole_moment_D": 1.23, "highest_filled_level_eV": -6.07, "orbital_gap_eV": 5.72, "zero_point_energy_kJ_per_mol": 479.1, "entropy_at_298_K_J_per_mol_K": 443, "atoms_Å": "Al 0.000 0.000 0.000; C 0.384 0.322 1.910; H 1.157 -0.346 2.301; H -0.496 0.186 2.547; H 0.735 1.347 2.056; C 0.378 1.616 -1.056; H 0.199 1.529 -2.129; H 1.423 1.909 -0.910; H -0.225 2.450 -0.680; C -0.690 -2.789 1.650; H 0.302 -2.805 2.103; H -1.363 -2.265 2.329; H -1.035 -3.824 1.574; C -0.665 -2.151 0.305; C -1.720 -1.431 -0.305; H -2.689 -1.248 0.136; C -1.316 -1.068 -1.620; H -1.894 -0.481 -2.317; C -0.001 -1.502 -1.802; H 0.617 -1.312 -2.665; C 0.421 -2.139 -0.602; H 1.384 -2.595 -0.429"}}, {"species": "Al(CH3)2", "spin_in_ωB97M-V": "doublet", "in_PBE0-D3(BJ)": {"ligands": [{"ligand": "CH3", "count": 2, "distances_Å": {"Al–C": [1.969]}, "summed_bond_order": 0.87, "intrinsic_charge_e": -0.38}], "centre's_charge_e": {"intrinsic": 0.76, "Bader": 1.49}, "atoms_Å": "Al 0.000 0.000 0.000; C 1.022 0.867 -1.443; H 1.653 1.657 -1.020; H 1.660 0.190 -2.011; H 0.329 1.350 -2.141; C -1.183 1.140 1.086; H -1.712 0.611 1.879; H -0.596 1.945 1.544; H -1.927 1.615 0.437"}}, {"species": "MeCp", "spin_in_ωB97M-V": "doublet", "in_PBE0-D3(BJ)": {"bond_lengths_Å": {"C–H": [1.08, 1.09], "C–C": [1.35, 1.38, 1.41, 1.45, 1.46, 1.48]}, "atoms_Å": "C 0.000 0.000 0.000; H 0.446 0.921 -0.373; H -1.075 0.029 -0.204; H 0.399 -0.838 -0.580; C 0.255 -0.192 1.443; C 0.974 0.672 2.300; H 1.438 1.600 2.006; C 0.967 0.113 3.557; H 1.430 0.522 4.445; C 0.223 -1.146 3.503; H 0.053 -1.803 4.343; C -0.203 -1.323 2.229; H -0.781 -2.150 1.843"}}, {"species": "Al(MeCp)(CH3)", "spin_in_ωB97M-V": "doublet", "in_PBE0-D3(BJ)": {"ligands": [{"ligand": "CH3", "count": 1, "distances_Å": {"Al–C": [1.997]}, "summed_bond_order": 0.85, "intrinsic_charge_e": -0.37}, {"ligand": "MeCp", "count": 1, "distances_Å": {"Al–C": [2.241, 2.262, 2.274, 2.357, 2.406]}, "summed_bond_order": 1.13, "intrinsic_charge_e": -0.33}], "centre's_charge_e": {"intrinsic": 0.7, "Bader": 1.54}, "atoms_Å": "Al 0.000 0.000 0.000; C -1.596 -0.173 -1.188; H -2.406 -0.691 -0.667; H -1.951 0.823 -1.470; H -1.356 -0.723 -2.099; C 2.834 1.079 1.664; H 3.370 0.142 1.821; H 3.110 1.461 0.678; H 3.190 1.796 2.407; C 1.364 0.878 1.777; C 0.709 -0.278 2.230; H 1.195 -1.181 2.568; C -0.697 -0.073 2.150; H -1.460 -0.780 2.438; C -0.912 1.221 1.643; H -1.869 1.674 1.438; C 0.356 1.789 1.359; H 0.530 2.776 0.955"}}, {"species": "CH3", "spin_in_ωB97M-V": "doublet", "in_PBE0-D3(BJ)": {"bond_lengths_Å": {"C–H": [1.08]}, "atoms_Å": "C 0.000 0.000 0.000; H 0.208 0.568 0.894; H -0.318 -1.029 0.076; H 0.110 0.460 -0.970"}}, {"species": "AlH(CH3)2", "spin_in_ωB97M-V": "singlet", "in_PBE0-D3(BJ)": {"ligands": [{"ligand": "CH3", "count": 2, "distances_Å": {"Al–C": [1.953]}, "summed_bond_order": 0.84, "intrinsic_charge_e": -0.39}, {"ligand": "H", "count": 1, "distances_Å": {"Al–H": [1.594]}, "summed_bond_order": 0.9, "intrinsic_charge_e": -0.25}], "centre's_charge_e": {"intrinsic": 1.03, "Bader": 2.27}, "atoms_Å": "Al 0.000 0.000 0.000; C 1.886 -0.246 0.446; H 1.980 -0.956 1.276; H 2.354 0.683 0.782; H 2.473 -0.646 -0.384; C -0.869 -0.971 -1.455; H -1.599 -1.682 -1.053; H -0.172 -1.534 -2.079; H -1.434 -0.293 -2.103; H -0.877 0.999 0.879"}}, {"species": "cyclo[C(CH2)CHCHCHCH]", "spin_in_ωB97M-V": "singlet", "in_PBE0-D3(BJ)": {"bond_lengths_Å": {"C–H": [1.08], "C–C": [1.34, 1.35, 1.47]}, "atoms_Å": "C 0.000 0.000 0.000; H 0.631 -0.708 0.524; H 0.177 0.136 -1.060; C -0.958 0.679 0.636; C -1.875 1.660 0.051; H -1.878 1.952 -0.988; C -2.681 2.106 1.033; H -3.470 2.838 0.933; C -2.323 1.437 2.288; H -2.811 1.609 3.237; C -1.302 0.590 2.058; H -0.804 -0.052 2.769"}}, {"species": "Al(MeCp)", "spin_in_ωB97M-V": "singlet", "in_PBE0-D3(BJ)": {"ligands": [{"ligand": "MeCp", "count": 1, "distances_Å": {"Al–C": [2.328, 2.328, 2.331, 2.331, 2.351]}, "summed_bond_order": 1.25, "intrinsic_charge_e": -0.29}], "centre's_charge_e": {"intrinsic": 0.29, "Bader": 0.79}, "atoms_Å": "Al 0.000 0.000 0.000; C -1.715 -1.716 2.394; H -1.878 -2.562 1.726; H -0.804 -1.905 2.964; H -2.547 -1.690 3.103; C -1.629 -0.432 1.639; C -2.288 -0.125 0.427; H -2.911 -0.804 -0.136; C -1.987 1.210 0.075; H -2.331 1.727 -0.809; C -1.132 1.735 1.063; H -0.702 2.725 1.073; C -0.907 0.721 2.022; H -0.284 0.806 2.900"}}, {"species": "C2H6", "spin_in_ωB97M-V": "singlet", "in_PBE0-D3(BJ)": {"bond_lengths_Å": {"C–H": [1.09], "C–C": [1.52]}, "atoms_Å": "C 0.000 0.000 0.000; H -0.835 0.075 -0.699; H 0.750 -0.650 -0.455; H 0.440 0.995 0.092; C -0.451 -0.534 1.348; H -0.893 -1.528 1.256; H -1.201 0.117 1.803; H 0.384 -0.609 2.047"}}], "relaxed_again_in_plane_waves": {"method": "From the same search, relaxed in rev-vdW-DF2 with the spin held, and with vibrations by finite differences. Its entropy is harmonic, at 1 bar, with softer modes raised to 50 cm⁻¹.", "species": [{"species": "Al(MeCp)(CH3)2", "in_rev-vdW-DF2": {"spin": "singlet", "entropy_at_298_K_J_per_mol_K": 461, "wavenumbers_cm⁻¹_(imaginary_as_negative)": "26 35 58 61 135 169 170 198 204 253 319 370 564 572 588 602 611 626 650 667 726 767 778 827 844 873 930 962 1013 1020 1033 1076 1180 1183 1221 1221 1338 1369 1390 1395 1404 1406 1407 1409 1435 1451 1479 2921 2926 2940 2980 2992 2995 3002 3025 3030 3118 3121 3134 3148"}}]}, "run_times": ["search over shapes, conformers and spins, with the learned potential OrbMol-v2, 9 runs (4 to 22 atoms): 13 to 154 s each on 4 vCPUs (AMD EPYC, Intel Xeon).", "rev-vdW-DF2 relaxations and vibrations in plane waves, in our DFT code (22 atoms): 1,655 s on 8 vCPUs (AMD EPYC).", "single points in four functionals in plane waves, in our DFT code, 11 runs (4 to 22 atoms): 52 to 299 s each on 8 vCPUs (AMD EPYC).", "PBE0-D3(BJ) relaxations and vibrations, in our DFT code, 2 runs (18 to 22 atoms): 91 to 365 s each on 8 vCPUs (AMD EPYC).", "single points in four functionals, with PBE0's charges and bond orders, in our DFT code, 3 runs (18 to 22 atoms): 94 to 155 s each on 8 vCPUs (AMD EPYC).", "survey of the ways to fall apart, with the learned potential OrbMol-v2 (22 atoms): 183 s on 4 vCPUs (AMD EPYC).", "CCSD(T) in a triple-zeta basis, and MP2 in a quadruple-zeta one, in our DFT code, 3 runs (18 to 22 atoms): 250 to 847 s each on 32 vCPUs (AMD EPYC).", "PBE0-D3(BJ) relaxations and vibrations, in our DFT code, 7 runs (4 to 14 atoms): 8 to 148 s each on 4 vCPUs (AMD EPYC).", "single points in four functionals, with PBE0's charges and bond orders, in our DFT code, 7 runs (4 to 14 atoms): 8 to 125 s each on 4 vCPUs (AMD EPYC).", "CCSD(T) in a triple-zeta basis, and MP2 in a quadruple-zeta one, in our DFT code, 2 runs (9 to 10 atoms): 9 to 23 s each on 8 vCPUs (AMD EPYC).", "CCSD(T) in a triple-zeta basis, and MP2 in a quadruple-zeta one, in our DFT code, 3 runs (12 to 14 atoms): 19 to 173 s each on 16 vCPUs (AMD EPYC).", "CCSD(T) in a triple-zeta basis, and MP2 in a quadruple-zeta one, in our DFT code, in which at least one calculation stopped for want of memory (18 atoms): 149 s on 16 vCPUs (AMD EPYC).", "CCSD(T) in a triple-zeta basis, and MP2 in a quadruple-zeta one, in our DFT code, 2 runs (4 to 8 atoms): 4 to 8 s each on 4 vCPUs (AMD EPYC).", "search for a saddle point, with the learned potential OrbMol-v2, 6 runs (22 atoms): 383 to 974 s each on 4 vCPUs (AMD EPYC).", "PBE0-D3(BJ) saddle search and vibrations, in our DFT code (22 atoms): 157 s on 8 vCPUs (AMD EPYC)."]}